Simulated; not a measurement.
{"formula": "SrCaTeSe", "space_group": "R3m", "property": "point defect", "of": {"defect": "Te on Se's site"}, "method": {"name": "r²SCAN+rVV10 supercell at one k-point, searched from several starting structures in PBEsol, corrected for its size, and set against HSE06's band edges", "program": "VASP 6.6.1, with our DFT code for the band edges and the permittivity, and pydefect 0.10.1 for the correction"}, "notes": ["Charges from +2 to −2 were calculated, in a supercell of 48 atoms whose images lie 11.8 Å apart. There, at one mean-value k-point, away from Γ, VASP relaxed 15 defect structures with PBEsol, and then, with r²SCAN+rVV10, the best at each charge that the defect held. A relaxation stops, often at its first step in the second functional, once it is predicted to gain under 4 meV more in the first or 8 meV in the second, and that gain is counted. One that runs out of steps may have up to 50 meV left. The size correction (after Kumagai and Oba) uses a static permittivity of 10.8 to 10.9 by axis.", "An electron that might trap itself beside it wasn't sought. Only the nearest neighbours are listed, so longer bonds may be left out. HSE06 often makes so wide a gap too narrow, by a few tenths of an eV or, in the widest, by over 2 eV, so levels may lie further from one edge or both than is given, and one just inside the true gap may be missed. The edges' error also passes into the formation energies of charged states, and of those with a shallow or localised carrier.", "The remaining notes are on the crystal's structure and ground state.", "The gap in r²SCAN+rVV10 is typically 20 to 30% too narrow, by our tests.", "With spin–orbit coupling a gap in r²SCAN+rVV10 is usually too narrow, so it needn't be nearer the real one than the gap without."], "caution": "Some of these results are doubtful; see the notes after them.", "structure": {"cell": {"a": 4.442, "c": 21.86}, "sites": [["Sr", "3a", 0, 0, 0], ["Ca", "3a", 0, 0, 0.4895], ["Te", "3a", 0, 0, 0.2401], ["Se", "3a", 0, 0, 0.7486]], "relaxed_in": "r²SCAN+rVV10", "starting_structure": "a calculated one from the Alexandria database"}, "values": {"host_band_gap_eV": 2.41, "stable_charges": [0], "transition_levels": [], "formation_energy_with_fermi_level_at_valence_band_top_eV": {"0": -0.03}, "formation_energy_with_fermi_level_in_mid_gap_eV": -0.03, "growth_for_these_energies": {"favours_the_defect": "most", "chemical_potentials_from_elements_at_0_K_eV": {"Te": 0.0, "Se": -0.82}, "in_equilibrium_with": ["the phases into which the crystal would decompose, in its place", "solid CaSe from the Materials Project", "solid CaTe from the Materials Project"]}, "opposite_growth": {"chemical_potentials_from_elements_at_0_K_eV": {"Te": -3.98, "Se": -4.67}, "in_equilibrium_with": ["the phases into which the crystal would decompose, in its place", "solid SrTe from the Materials Project", "solid SrSe from the Materials Project"], "adds_to_formation_energy_eV": 0.13}}, "ground_state": {"method": "r²SCAN+rVV10", "program": "our DFT code", "energy_above_hull_meV_per_atom": 42, "magnetic_order": "none"}, "notes_on_the_results": {"notes": ["Aligned by the mean electrostatic potential, HSE06's valence-band top lies 0.25 eV below r²SCAN+rVV10's, and its conduction-band bottom 0.17 eV above r²SCAN+rVV10's, whose gap is 1.98 eV with the supercell's settings. These values leave out spin–orbit coupling, which narrows the ground state's gap by 0.24 eV. Unless it is said below, a deep level stays put while those edges move, so its depth changes by that edge's shift.", "The defect is neutral at every Fermi level, with no level in the gap.", "At a charge of 0, it has 3 Ca at 3.13 Å and 3 Sr at 3.23 Å, where Se had 3 Ca at 3.04 Å and 3 Sr at 3.13 Å.", "These energies put the crystal 42 meV per atom above its competing phases of other formulas, so it is taken as level with them, which narrows the chemical potentials' range or fixes them.", "When neutral it costs about nothing, so it mixes freely with the host."], "on_the_method": {"known_error": "This sort of defect wasn't checked systematically, but donors' levels deeper than 0.1 eV were 0.4 eV from measured ones on average, and anion vacancies' 0.6 eV; formation energies were 0.5 eV off for Schottky and Frenkel pairs, nearly all in halides, and a like calculation of neutral oxygen vacancies was 0.8 eV off."}}, "run_times": {"this_property": ["Our DFT code, r²SCAN single point, 2 runs (4 atoms): 6 s (108 k-points) and 10 s (338 k-points) on 4 vCPUs (AMD EPYC).", "Our DFT code, r²SCAN single point with band energies, 2 runs (4 atoms, 108 k-points): 8 s (bands at 8 k-points) and 13 s (bands at 69 k-points) on 4 vCPUs (AMD EPYC).", "Our DFT code, HSE06 single point (4 atoms, 108 k-points): 14 s on 16 vCPUs (AMD EPYC).", "Our DFT code, r²SCAN single point with band energies (4 atoms, 196 k-points, bands at 4 k-points): 7 s on 4 vCPUs (AMD EPYC).", "Our DFT code, r²SCAN DFPT Γ-point phonons, permittivity and Born charges with their ground state (4 atoms, 108 k-points, further k-points of its own for the field's response): 47 s on 4 vCPUs (AMD EPYC).", "pydefect, finite-size charge corrections, 17 runs: 1 to 3 s each on 4 vCPUs (AMD EPYC), summing to 38 s.", "Its runs, timed or not, include those on the perfect crystal, and any on an element, but not those behind its hull of competing phases."]}}